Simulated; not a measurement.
{"formula": "KCuTe", "space_group": "P6_3/mmc", "property": "band gap under pressure", "method": {"name": "r²SCAN+rVV10, from cells of slightly less and more volume with the shape and atoms relaxed, at 0 K", "program": "dft", "known_error": "In our tests of r²SCAN on nine mostly stiff crystals without moments, the gap's dE/d ln V was on average 1.0 eV from the measured one and its dE/dP 7 meV per GPa, though a soft crystal's error per GPa can be many times that."}, "notes": ["The slopes leave out spin–orbit coupling, which can change them.", "The remaining notes are on the crystal's structure and ground state.", "r²SCAN+rVV10 puts Cu's and Ag's filled d levels too high, so such a compound's gap is typically 0.6 to 1.1 eV too narrow, and can close.", "With spin–orbit coupling a gap in r²SCAN+rVV10 is usually too narrow, so it needn't be nearer the real one than the gap without."], "values": {"gap_slope_with_pressure_meV_per_GPa": 115, "gap_slope_with_log_volume_eV": -3.49, "least_direct_gap_slope_with_log_volume_eV": -3.49, "hydrostatic_bulk_modulus_GPa": 30.5}, "structure": {"cell": {"a": 4.424, "c": 9.887}, "sites": [["K", "2a", 0, 0, 0], ["Cu", "2c", "1/3", "2/3", 0.25], ["Te", "2d", "1/3", "2/3", 0.75]], "relaxed_in": "r²SCAN+rVV10", "starting_structure": "a measured one from the Crystallography Open Database"}, "ground_state": {"method": "r²SCAN+rVV10", "program": "dft", "energy_above_hull_meV_per_atom": 2, "band_gap_eV": 1.12, "band_gap_with_spin_orbit_eV": 1.0, "magnetic_order": "none"}, "notes_on_the_results": {"notes": ["With 2% less and more volume (steps of 0.02 in ln V), and the shape and atoms relaxed, the pressure changes by +0.63 and −0.58 GPa, which is a bulk modulus of 30.5 GPa. Each 1% of volume changes a by 0.17% and c by 0.66%.", "The r²SCAN+rVV10 gap changes by +71 meV when squeezed and by −69 meV when stretched, so dE/d ln V is −3.49 eV and dE/dP is 114.7 meV per GPa.", "The gap stays direct, so the least direct gap has nearly the same slope."]}, "run_times": {"this_property": ["r²SCAN+rVV10 relaxation in a fixed cell, 5 runs (6 atoms, 324 k-points, 1 step): 8 to 12 s each on 4 vCPUs (AMD EPYC), summing to 47 s.", "r²SCAN+rVV10 single point with band energies, 3 runs (6 atoms, 75 k-points, bands at 40 k-points): 7 to 8 s each on 4 vCPUs (AMD EPYC), summing to 22 s.", "Together these used 4.6 vCPU-minutes."]}}